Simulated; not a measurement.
{"formula": "Ni5Sn7", "space_group": "I4mm", "property": "relaxed structure and formation energy", "method": {"name": "r²SCAN", "program": "dft", "known_error": "On alloys and other crystals with few anions or none in our tests, it missed measured formation enthalpies by 0.05 eV per atom and volumes by 1.5% on average. Its competing phases and elements may have used any of our builds. Put on one zero, their energies agreed within 0.13 meV per atom in nine of ten, but about one magnetic run in fifty ended in another state."}, "notes": ["A learned potential took the relaxation's first steps, and DFT finished it. No distortion of lower symmetry was looked for, except any that an order of spins or orbitals brings, so the crystal may be unstable against one.", "The values with spin–orbit coupling rest on a further run, with no atom moved. All the others leave it out.", "The hull is built from a list of measured and predicted phases of these elements, in the same method. Most of those were relaxed by a learned potential and then loosely by DFT, which in a few left the potential's cell as it was.", "In our tests the cohesive energies of 22 transition metals missed by 0.4 eV per atom on average, and a compound carries its elements' errors in proportion.", "The states at the Fermi level are averaged over about 0.1 eV.", "A label such as Ni1 counts that element's sites, in the structure's order.", "The formation energy is relative to ferromagnetic fcc Ni and grey Sn.", "Our list of phases has no other structure of this formula, so none was compared.", "r²SCAN puts grey tin, the reference for Sn, about 0.1 eV per atom too far below white tin, the metal (against the real difference in Mehl et al., arXiv:2010.07168). So a metal's formation energy can be about 0.1 eV too high for each Sn atom, as our fit to measured intermetallics also finds, with a wide scatter. That changes its energy above the hull only where elemental Sn is a competing phase."], "values": {"formation_energy_eV_per_atom": -0.103, "energy_above_hull_meV_per_atom": 72, "cohesive_energy_eV_per_atom": 3.94, "band_gap_eV": 0.0, "states_at_fermi_level_per_eV_per_atom": 0.35, "unenhanced_sommerfeld_coefficient_mJ_per_K2_per_mol_of_atoms": 0.81, "density_g_per_cm3": 8.58, "volume_Å3_per_atom": 18.13, "magnetic_order": "none", "formation_energy_with_spin_orbit_eV_per_atom": -0.099, "band_gap_with_spin_orbit_eV": 0.0, "states_at_fermi_level_with_spin_orbit_per_eV_per_atom": 0.35, "dimensions_of_bonding": 3, "is_polar": true, "nearest_neighbours_Å": {"Ni–Sn": 2.5}, "neighbours": {"Ni1": "5 Sn (1 at 2.50 and 4 at 2.53 Å) and 4 Ni at 2.84 Å", "Ni2": "7 Sn at 2.63 to 2.76 Å and 3 Ni (2 at 2.80 and 1 at 2.84 Å)", "Sn1": "5 Ni (1 at 2.50 and 4 at 2.64 Å)", "Sn2": "4 Ni (2 at 2.63 and 2 at 2.76 Å) and 6 Sn (4 at 3.03 and 2 at 3.14 Å)", "Sn3": "5 Ni (1 at 2.53, 2 at 2.64 and 2 at 2.73 Å) and 4 Sn (2 at 3.03 and 2 at 3.24 Å)"}, "lowest_mixture_of_other_formulas": [{"formula": "NiSn", "space_group": "P6_3/mmc", "share_of_atoms": 0.833, "formation_energy_eV_per_atom": -0.21}, {"formula": "Sn", "share_of_atoms": 0.167}], "energy_above_that_mixture_meV_per_atom": 72}, "structure": {"cell": {"a": 8.328, "c": 6.274}, "sites": [["Ni", "2a", 0, 0, 0], ["Ni", "8d", 0.2376, 0, 0.3242], ["Sn", "2a", 0, 0, 0.6017], ["Sn", "4b", 0, 0.5, 0.0919], ["Sn", "8c", 0.215, 0.215, 0.9976]], "relaxed_in": "r²SCAN", "before_relaxation": {"source": "a calculated one from the Alexandria database", "space_group": "I4mm", "cell": {"a": 8.324, "c": 6.268}, "sites": [["Ni", "2a", 0, 0, 0], ["Ni", "8d", 0.2347, 0, 0.3149], ["Sn", "2a", 0, 0, 0.5993], ["Sn", "4b", 0, 0.5, 0.0895], ["Sn", "8c", 0.2148, 0.2148, 0.9831]]}}, "notes_on_the_results": {"notes": ["The relaxed crystal is itself among the listed phases, one from Alexandria.", "No lower state came from starting with parallel spins."]}, "run_times": {"relaxation_and_ground_state": ["The learned potential PET-OMat, first guess at the structure, which DFT may not use (12 atoms): 10 s on 4 vCPUs (AMD EPYC).", "r²SCAN single point, 5 runs (12 atoms): from 16 s (192 k-points, light settings) to 46 s (8×8×8 k-mesh) on 4 vCPUs (Intel Xeon), summing to 2.5 min.", "r²SCAN relaxation (12 atoms, 192 k-points, 6 steps): 18 s on 16 vCPUs (Intel Xeon).", "r²SCAN single point with band energies (12 atoms, 256 k-points, bands at 139 k-points): 21 s on 16 vCPUs (Intel Xeon).", "r²SCAN single point with density of states (12 atoms, 5×5×5 k-mesh, 10×10×10 k-mesh for the density of states): 25 s on 16 vCPUs (Intel Xeon).", "r²SCAN+SOC single point with density of states (12 atoms, 5×5×5 k-mesh, 10×10×10 k-mesh for the density of states): 53 s on 16 vCPUs (Intel Xeon).", "Together these used 42 vCPU-minutes."]}}